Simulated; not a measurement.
{"property": "adsorption energy", "adsorbate": "MeOH", "adsorbate_name": "methanol", "adsorbate_formula": "CH4O", "surface": "bare Mo(110)", "series": ["Adsorption of water and the alcohols, ROH, on bare Mo(110), changing the group R", "Adsorption of MeOH on the close-packed faces of bare metals, changing the metal", "Adsorption of MeOH on the metals, nitrides and oxides that meet in selective deposition, changing the surface"], "definition": "The energy of the slab with one adsorbate, less those of the relaxed clean slab and the free adsorbate, so that a negative one means binding. It has no zero-point, thermal or spin–orbit term.", "method": "Plane-wave PAW DFT, with a dipole correction and Gaussian smearing of 0.2 eV, extrapolated to none. r²SCAN+rVV10 relaxed the slabs at a cutoff of 570 eV with a Γ-centred 3×3 mesh. rev-vdW-DF2, vdW-DF2 and RPBE each relaxed the lowest structure and its references again, with no search of its own (so a looser form may be lower in it) and with the slab scaled to its own lattice, at 510 eV (570 for vdW-DF2). The free adsorbate is in a box, at Γ with 0.01 eV of smearing. The DFT code's cutoffs are the middle of a smooth edge, and its single points have its search for lower electronic states. The slab's runs have no spin.", "slab": "The slab was cut from the bulk crystal, with 4 atomic layers. The lowest 2 are held at the bulk's places. Its cell has 64 Mo, and one adsorbate on one side, which is 0.89 per nm².", "search": "The learned potential PET-MAD with D3 and another learned potential proposed poses from 208 starts and 48 further moves. DFT took a few steps in 11 trials, and went on to relax 6. The search was for the whole molecule, and didn't look for its reactions, whose products may lie much lower. Starts were put in contact, so a barrier may lie between the gas and a structure here.", "known_errors": "Against 16 measured energies of NH₃ and small organic molecules on Cu, Ag, Au and Pt, r²SCAN+rVV10 failed our check. It missed them by 0.22 eV on average (31% of their mean), always binding too strongly, and changes between like cases by 0.22 eV (42%). The other methods' errors in the energies were 11% in rev-vdW-DF2, 34% in vdW-DF2 and 55% in RPBE (4 cases). Against the RPA on its own structures, on Cu, Ru, Mo and TiN, r²SCAN+rVV10 bound molecules more strongly by 0.42 eV on average (44%, in 38 cases), and atoms and radicals by 0.45 eV (12%, in 17). rev-vdW-DF2 did so by 21% and 13%. In 70 random cases, two searches that were at least as thorough as this one differed by over 0.05 eV in five (by up to 1.2 eV, or about 50%), and in a sixth only one of them found a minimum with the molecule whole. So a lower structure is missed in a few per cent or more. In 25 cases, 1.3 to 2 times the area moved the energy by 0.02 eV on average (1%), and 0.19 at most. On ten metallic faces two more held layers moved CO's and O's energies by 0.06 eV on average (2%), and by 0.13 at most.", "adsorption_energy_eV": {"r²SCAN+rVV10": -0.97, "rev-vdW-DF2": -0.84, "vdW-DF2": -0.67, "RPBE": -0.31}, "agreement": "The 4 functionals agree on the sign. They span 0.66 eV, or 68% of r²SCAN+rVV10's value.", "lower_product_from_another_start": {"about": "So in r²SCAN+rVV10 the whole adsorbate is at best metastable. The barrier to this wasn't calculated and may be high, and other products may lie lower.", "binding": "It is split into CH3O (bonded to the surface's Mo) and H (bonded to the surface's Mo). Within the adsorbate 1 O–H bond opened.", "energy_from_the_same_zero_eV": {"r²SCAN+rVV10": -2.66, "rev-vdW-DF2": -2.41, "vdW-DF2": -2.12, "RPBE": -1.58}}, "log10_of_the_desorption_rate_per_s": {"about": "Only an estimate, which takes the binding energy for the barrier. Its prefactor of 1e15 per second is assumed, and could be off by two or three powers of ten. Each 0.1 eV of error in the energy is about another, and r²SCAN+rVV10 mostly binds too strongly, so the true rate is probably higher, and may lie outside the range. A reaction may come first.", "150 °C": {"r²SCAN+rVV10": 3, "range_over_the_functionals": [3, 11]}, "300 °C": {"r²SCAN+rVV10": 6, "range_over_the_functionals": [6, 12]}}, "in_r²SCAN+rVV10": {"geometry": {"about": "A bond here is a distance within 0.4 Å of the sum of two covalent radii, or 0.3 Å with H.", "binding": "Its O is bonded to 1 Mo of the surface.", "bonds_to_the_surface": {"adsorbate O (which had bonds to 1 C and 1 H) to surface Mo": {"ang": [2.25], "bond_index_ICOBI": [0.27]}}, "height_of_its_lowest_O_over_the_outermost_Mo_ang": 2.35, "its_most_changed_bonds_free_and_adsorbed_ang": {"C–O": [[1.42, 1.444]], "O–H": [[0.96, 0.968]], "C–H": [[1.095, 1.09], [1.088, 1.087], [1.095, 1.094]]}, "angles_free_and_adsorbed_deg": {"at its bonded O": [[108.1], [110.3]]}, "largest_move_in_the_slab_but_for_H_ang": {"Mo": 0.11}, "shortest_distance_to_its_periodic_images_ang": 8.68}, "parts_of_the_energy_eV": {"straining_the_slab": 0.07, "straining_the_adsorbate": 0.03, "joining_the_two_in_those_shapes": -1.07}, "rVV10's_term_within_the_whole_eV": -0.23, "bader_charges_e": {"net_on_the_adsorbate's_atoms": -0.02, "at_its_closest_bonds_before_and_after": {"adsorbate O (which had bonds to 1 C and 1 H)": [-1.11, -1.18], "surface Mo": [-0.07, 0.19]}}, "dipole_of_the_free_adsorbate_debye": 1.6, "work_function_clean_and_covered_eV": [4.74, 4.0], "d_band_centre_of_the_clean_site_from_the_fermi_level_eV": {"Mo": -0.22}, "vibrations": {"about": "Harmonic and unscaled. The slab is fixed but for atoms bonded to the adsorbate (unless 6.5 or more times as heavy as their partner), so some modes are partly the slab's. The zero-point change is with all of it fixed. The adsorbed list has only modes with over 12% of their kinetic energy on the adsorbate. Modes against the surface are rough, and those under 100 cm⁻¹ aren't listed.", "free_per_cm": [3829, 3113, 3035, 2982, 1507, 1494, 1472, 1373, 1172, 1082, 1041, 301], "adsorbed_per_cm": [3670, 3135, 3093, 3001, 1485, 1471, 1449, 1322, 1161, 1064, 982, 430, 286, 209, 157, 153, 127], "change_of_zero_point_energy_on_adsorption_eV": 0.04}, "other_relaxed_structures": [{"binding": "Its O is bonded to 2 Mo of the surface.", "closest_bonds": ["adsorbate O (which had bonds to 1 C and 1 H) to surface Mo, 2.37 Å", "adsorbate O (which had bonds to 1 C and 1 H) to surface Mo, 2.41 Å"], "energy_from_the_same_zero_eV": -0.96}], "structure": {"about": "In Å, from the slab's nearest atom, with z along the outward normal.", "cell_ang": [[10.891, 0.0, 0.0], [-3.63, 10.268, 0.0], [0.0, 0.0, 24.0]], "adsorbate": ["C 0.07 -1.03 3.16", "O 0.08 0.08 2.24", "H 0.92 -1.69 2.98", "H 0.08 -0.65 4.18", "H -0.86 -1.57 2.97", "H 0.82 0.67 2.44"], "nearest_atoms_of_the_slab": ["Mo 0.00 0.00 0.00", "Mo 0.91 -2.58 -0.13", "Mo 2.75 0.01 -0.13", "Mo 1.84 2.58 -0.12", "Mo -1.82 -2.58 -0.12", "Mo -0.90 2.58 -0.12", "Mo -2.72 -0.01 -0.13", "Mo 3.64 -2.56 -0.11", "Mo -0.90 -5.14 -0.11", "Mo 1.82 -5.13 -0.11"]}}, "as_the_other_functionals_relaxed_it": {"rev-vdW-DF2": {"lattice_longer_by_percent": 0.1, "bond_from_its_O_to_Mo_ang": 2.26}, "vdW-DF2": {"lattice_longer_by_percent": 2.7, "bond_from_its_O_to_Mo_ang": 2.36}, "RPBE": {"lattice_longer_by_percent": 1.0, "bond_from_its_O_to_Mo_ang": 2.37}}, "orbital_levels_from_the_vacuum_eV": {"about": "An empty level within 1.2 eV of the vacuum is left out.", "r²SCAN+rVV10": {"free_adsorbate": {"highest_filled": -6.6}}}, "runs_below": "They are those on the slab with its adsorbate, and any that ran out of memory. The references' had like inputs, and are left out with their warnings. The first steps were stopped after six on purpose, which the DFT code can call a failure.", "run_times": ["relaxations with a learned potential, and not DFT (70 atoms): 19 s on one shared H100.", "search for poses with the learned potential PET-MAD-S 1.6.0 and D3 (70 atoms): 669 s on 16 vCPUs (AMD EPYC).", "r²SCAN+rVV10 first steps from several poses in the DFT code, 4 runs (70 atoms): 254 to 1,403 s each on 8 vCPUs (AMD EPYC).", "r²SCAN+rVV10 relaxation, 4 runs (70 atoms): 302 to 814 s each on 8 vCPUs (AMD EPYC, Intel Xeon).", "r²SCAN+rVV10 forces at displaced structures, for vibrations, in the DFT code (70 atoms): 5,427 s on 8 vCPUs (AMD EPYC).", "run in the DFT code that needed more memory: 611 s on 8 vCPUs (AMD EPYC).", "r²SCAN+rVV10 single point (70 atoms): 380 s on 16 vCPUs (AMD EPYC).", "r²SCAN+rVV10 single point, 2 runs (70 atoms): 338 to 350 s each on 8 vCPUs (AMD EPYC).", "rev-vdW-DF2 relaxation, 2 runs (70 atoms): 279 to 552 s each on 8 vCPUs (AMD EPYC).", "rev-vdW-DF2 single point, 2 runs (70 atoms): 100 to 128 s each on 8 vCPUs (AMD EPYC).", "vdW-DF2 relaxation, 2 runs (70 atoms): 534 to 541 s each on 8 vCPUs (AMD EPYC).", "vdW-DF2 single point, 2 runs (70 atoms): 140 to 151 s each on 8 vCPUs (AMD EPYC).", "RPBE relaxation, 2 runs (70 atoms): 239 to 615 s each on 8 vCPUs (AMD EPYC).", "RPBE single point, 2 runs (70 atoms): 106 to 112 s each on 8 vCPUs (AMD EPYC)."]}